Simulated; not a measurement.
{"material": "amorphous SiO₂/largely crystalline HfO₂ with an oxide layer of 75% Be and 25% Tb", "family": "dipole layers between amorphous silica and largely crystalline hafnia", "design": {"dopant": "Be", "codopant": "Tb", "share": 25}, "added_cations_1e14_per_cm2": {"Be": 5.44, "Tb": 1.81}, "method": "Learned potentials made this structure. NEP89 quenched the two films, and PET-MAD relaxed them, and then, with every mass set to 25 u, melted the middle of the stack at 5000 K, held it at 3200 K for 4.5 ps, cooled it to 1400 K in 9 ps and then to 100 K, and relaxed it. r²SCAN in our DFT code at 500 eV (PAW, Γ point, dipole correction) then relaxed it for up to 12 steps, towards 0.12 eV/Å. Atoms tagged 0 stayed where the potentials put them, and those tagged 2 moved as one body. The undoped stacks' and crystalline oxides' values were calculated beforehand in our DFT code, with the same PAW files. A threshold shift is the vacuum step of a blank, which is the same stack with a layer of HfO₂, less this stack's. The learned potential is poor for open 4f shells, so it melted Y in place of Tb, and only the DFT relaxation tells the two apart. There Tb is trivalent, with its 4f electrons held in the core, so their levels are left out of the gap.", "check_against_measurements": "This method missed its check: for six elements, differences between mean shifts were 0.32 V off, where 0.25 was allowed and predicting no change gives 0.44. That supports a large change's direction, and not its size. The other quantities are unchecked. No measured shift was compared for Be. No measured shift was compared for Tb.", "limits": "There is no silicon channel, gate metal or fixed charge, and the layer was put at the interface by hand. The potentials have no explicit long-range electrostatics. PET-MAD's energies favour large dipoles more than r²SCAN's do, so it probably exaggerates differences between layers. The slab's free faces can set its gap. The melt's height is fixed by an assumed volume for each oxide, which the added thickness mostly repeats.", "note": "This is one small glass. Its step scatters from glass to glass by 0.6 to 1.2 V, depending on the layer, so only the mean of many is a prediction. A state's shares are as our DFT code divides it among the atoms, and another division would give other shares.", "caution": "Some of these results are doubtful; see the notes after them.", "zero_of_the_shifts": "The blank only adds HfO₂ to HfO₂, which should shift nothing, yet its vacuum step lies 0.26 ± 0.05 V from that of the stack with no layer, for an unknown cause. So the zero of these shifts is unsure by about that much, and those from the blank were mostly more negative than the measured ones. This layer's mean shift is negative from the blank and positive from the stack with no layer, so the calculation doesn't show which way it moves a threshold.", "threshold_shift_of_all_cells_V": {"mean": -0.131, "standard_error": 0.073, "cells": 128, "mean_from_the_stack_with_no_layer": 0.133}, "r2SCAN": {"vacuum_step_hafnia_less_silica_eV": -1.318, "slab_gap_eV": 4.297, "highest_filled_state_shares": {"Si": 0.03, "O": 0.95, "Hf": 0.0, "Tb": 0.0, "Be": 0.02}, "lowest_empty_state_shares": {"Si": 0.0, "O": 0.46, "Hf": 0.54, "Tb": 0.0, "Be": 0.0}, "threshold_shift_V": -0.222, "largest_force_left_eV_per_angstrom": 0.076, "dopants": {"Be": {"effective_coordination_number": 2.94, "oxygen_bond_angstrom": 1.548, "share_of_its_oxygens_on_Si": 0.56, "share_of_its_oxygens_on_Hf": 0.62}, "Tb": {"effective_coordination_number": 5.07, "oxygen_bond_angstrom": 2.256, "share_of_its_oxygens_on_Si": 0.25, "share_of_its_oxygens_on_Hf": 0.75}}, "Si_O_Si_bridges": 40, "oxygens_on_one_Si": 16, "O_O_bonds": 0}, "structure_from_the_learned_potentials": {"cell_angstrom": [10.5, 10.5, 29.0], "elements": "Si O Si O O O O Si Si Si O Si Si O O O O O Si O O O Si Si O O Si O O Si Si O Si O O O O O Si O O Si O O O O O Si Si O O O O Si Si O O O O O O Si Si O O O O Si O Si O O O Hf Hf O Hf Hf O Hf Hf O O O O O O O O O Hf Hf Hf O O O O O O O Hf Hf Hf Hf O O O O Hf O O O Hf O O Hf O O O O O Hf O O O O O Hf O O O O Hf O Hf Hf Hf Hf O O O O O Hf Tb O O Be Be O Be O Be O O O Be Tb Be O O", "tags": "11111001000011011001110101010110000100111000010100101100000111001011101122211121121121111122211112121112121211111212221211212212111211111211122111111111111111111", "positions_angstrom": [[6.457, 6.995, 9.99], [0.484, 10.048, 12.479], [4.921, 1.101, 13.086], [5.416, 10.299, 12.157], [7.251, 0.378, 10.209], [4.228, 0.771, 6.373], [3.615, 0.023, 8.728], [0.092, 5.12, 10.001], [8.544, 1.323, 6.489], [1.654, 8.799, 6.994], [7.317, 7.693, 6.471], [6.32, 3.353, 6.526], [7.635, 4.484, 11.155], [6.926, 3.222, 10.464], [10.498, 6.438, 8.915], [6.847, 5.907, 11.125], [9.099, 4.638, 10.428], [3.289, 8.769, 6.824], [4.272, 9.977, 7.343], [6.791, 8.419, 10.684], [0.14, 2.14, 11.918], [7.689, 4.239, 12.786], [1.027, 1.058, 6.205], [5.604, 3.058, 9.517], [3.034, 5.487, 8.39], [4.43, 2.167, 10.13], [7.544, 6.204, 7.113], [7.927, 9.916, 12.548], [8.376, 9.32, 8.354], [5.385, 9.887, 15.585], [3.67, 4.588, 14.255], [3.107, 3.1, 7.5], [0.102, 6.146, 7.335], [7.594, 2.522, 5.941], [7.888, 10.376, 6.074], [5.983, 2.255, 13.028], [9.104, 5.886, 6.806], [1.35, 9.315, 8.535], [0.294, 8.973, 13.678], [9.877, 0.196, 10.187], [0.777, 5.258, 11.484], [2.081, 4.222, 8.035], [1.308, 1.248, 7.81], [0.946, 4.78, 7.027], [2.177, 1.953, 5.427], [3.446, 1.439, 12.542], [8.712, 1.345, 8.134], [6.779, 9.87, 11.399], [7.343, 9.203, 7.074], [6.665, 4.953, 6.533], [3.578, 3.363, 15.287], [1.139, 9.95, 5.946], [8.617, 1.349, 14.325], [4.05, 5.762, 9.607], [8.544, 0.18, 9.258], [5.803, 9.532, 7.465], [6.145, 2.661, 8.004], [0.892, 7.412, 6.685], [7.179, 6.339, 8.692], [6.68, 3.688, 15.349], [1.096, 3.959, 9.344], [0.393, 0.676, 11.344], [2.012, 0.276, 8.922], [4.918, 3.121, 5.689], [3.378, 5.818, 11.035], [10.025, 1.533, 5.845], [1.878, 0.801, 10.474], [8.189, 10.37, 14.07], [5.106, 4.578, 9.406], [3.613, 2.255, 6.2], [4.911, 7.135, 9.511], [6.962, 9.647, 15.025], [2.106, 9.602, 21.724], [9.112, 7.931, 22.855], [0.373, 5.494, 21.246], [0.493, 6.252, 19.325], [9.111, 2.594, 20.629], [5.391, 2.498, 16.581], [9.122, 4.505, 21.752], [0.547, 3.63, 13.14], [5.688, 7.471, 18.985], [7.363, 6.686, 22.983], [7.186, 1.543, 16.744], [7.296, 1.016, 20.426], [5.611, 1.538, 22.429], [9.812, 5.01, 13.916], [7.137, 8.91, 19.193], [7.558, 6.221, 14.76], [2.41, 4.648, 13.207], [5.521, 1.797, 18.65], [3.854, 0.203, 22.262], [7.355, 0.202, 22.273], [5.61, 7.939, 22.848], [2.2, 7.277, 17.449], [3.809, 1.046, 20.432], [0.031, 7.468, 13.219], [2.408, 4.474, 17.647], [3.865, 9.125, 23.565], [4.389, 8.668, 15.336], [9.113, 1.535, 22.445], [0.236, 0.323, 18.479], [7.347, 0.425, 18.43], [1.889, 2.701, 16.656], [3.873, 5.497, 21.245], [6.221, 7.102, 16.968], [2.112, 1.539, 22.427], [7.396, 6.318, 19.371], [2.102, 7.032, 21.048], [5.847, 5.53, 15.701], [3.86, 3.628, 20.072], [5.479, 10.135, 17.2], [4.036, 6.078, 19.219], [2.084, 2.618, 20.609], [5.623, 4.511, 21.742], [1.978, 1.858, 18.696], [0.352, 0.201, 22.272], [5.603, 7.031, 21.042], [3.863, 6.684, 22.986], [3.782, 6.001, 15.159], [0.358, 9.121, 23.573], [4.939, 0.696, 14.725], [3.766, 0.372, 18.495], [7.352, 9.124, 23.573], [0.924, 2.839, 14.804], [2.122, 4.509, 21.743], [0.363, 6.68, 22.992], [7.359, 3.567, 20.209], [7.378, 5.495, 21.244], [0.339, 3.592, 20.224], [4.081, 8.839, 19.228], [0.235, 8.89, 19.491], [5.612, 9.604, 21.713], [2.652, 7.684, 15.58], [9.433, 6.944, 17.377], [0.68, 5.668, 17.377], [8.998, 7.853, 19.137], [5.617, 2.62, 20.625], [2.109, 7.934, 22.853], [9.406, 9.335, 14.566], [9.04, 1.687, 18.663], [0.319, 1.036, 20.454], [9.116, 7.028, 21.047], [9.106, 9.598, 21.727], [2.114, 8.082, 19.248], [8.151, 7.925, 15.992], [5.117, 4.39, 17.342], [1.037, 6.335, 15.404], [3.42, 1.555, 11.042], [0.149, 6.306, 14.164], [2.06, 9.857, 18.131], [8.298, 5.249, 13.8], [8.969, 9.704, 17.757], [3.828, 4.784, 18.285], [1.56, 9.032, 14.667], [5.18, 4.738, 13.692], [0.416, 1.201, 16.7], [6.37, 3.588, 13.611], [9.136, 2.374, 16.168], [2.253, 5.419, 11.821], [3.594, 1.519, 16.839], [10.45, 3.918, 17.007]]}, "structure_after_r2SCAN": {"cell_angstrom": [10.5, 10.5, 29.0], "elements": "Si O Si O O O O Si Si Si O Si Si O O O O O Si O O O Si Si O O Si O O Si Si O Si O O O O O Si O O Si O O O O O Si Si O O O O Si Si O O O O O O Si Si O O O O Si O Si O O O Hf Hf O Hf Hf O Hf Hf O O O O O O O O O Hf Hf Hf O O O O O O O Hf Hf Hf Hf O O O O Hf O O O Hf O O Hf O O O O O Hf O O O O O Hf O O O O Hf O Hf Hf Hf Hf O O O O O Hf Tb O O Be Be O Be O Be O O O Be Tb Be O O", "tags": "11111001000011011001110101010110000100111000010100101100000111001011101122211121121121111122211112121112121211111212221211212212111211111211122111111111111111111", "positions_angstrom": [[6.472, 6.972, 10.0], [0.57, 9.985, 12.425], [5.021, 1.053, 13.06], [5.485, 10.219, 12.174], [7.26, 0.367, 10.217], [4.228, 0.771, 6.373], [3.615, 0.023, 8.728], [0.113, 5.118, 9.994], [8.544, 1.323, 6.489], [1.654, 8.799, 6.994], [7.317, 7.693, 6.471], [6.32, 3.353, 6.526], [7.678, 4.467, 11.128], [6.955, 3.219, 10.432], [10.498, 6.438, 8.915], [6.869, 5.878, 11.127], [9.119, 4.63, 10.376], [3.289, 8.769, 6.824], [4.272, 9.977, 7.343], [6.846, 8.386, 10.679], [0.18, 2.099, 11.913], [7.806, 4.192, 12.743], [1.027, 1.058, 6.205], [5.616, 3.054, 9.517], [3.034, 5.487, 8.39], [4.465, 2.133, 10.125], [7.544, 6.204, 7.113], [8.028, 9.856, 12.509], [8.376, 9.32, 8.354], [5.547, 9.834, 15.53], [3.794, 4.522, 14.162], [3.107, 3.1, 7.5], [0.102, 6.146, 7.335], [7.594, 2.522, 5.941], [7.888, 10.376, 6.074], [6.114, 2.175, 12.96], [9.104, 5.886, 6.806], [1.35, 9.315, 8.535], [0.423, 8.916, 13.635], [9.887, 0.184, 10.175], [0.799, 5.234, 11.476], [2.081, 4.222, 8.035], [1.308, 1.248, 7.81], [0.946, 4.78, 7.027], [2.177, 1.953, 5.427], [3.538, 1.396, 12.542], [8.712, 1.345, 8.134], [6.844, 9.828, 11.399], [7.343, 9.203, 7.074], [6.665, 4.953, 6.533], [3.71, 3.31, 15.206], [1.139, 9.95, 5.946], [8.786, 1.292, 14.258], [4.053, 5.77, 9.606], [8.544, 0.18, 9.258], [5.803, 9.532, 7.465], [6.145, 2.661, 8.004], [0.892, 7.412, 6.685], [7.179, 6.339, 8.692], [6.81, 3.63, 15.248], [1.108, 3.95, 9.342], [0.42, 0.641, 11.325], [2.012, 0.276, 8.922], [4.918, 3.121, 5.689], [3.371, 5.87, 11.026], [10.025, 1.533, 5.845], [1.905, 0.791, 10.473], [8.333, 10.317, 14.02], [5.087, 4.565, 9.433], [3.613, 2.255, 6.2], [4.931, 7.132, 9.513], [7.119, 9.602, 14.984], [2.344, 9.532, 21.667], [9.35, 7.861, 22.797], [0.61, 5.424, 21.189], [0.744, 6.181, 19.265], [9.35, 2.526, 20.576], [5.611, 2.421, 16.523], [9.359, 4.435, 21.694], [0.644, 3.571, 13.125], [5.908, 7.402, 18.925], [7.6, 6.616, 22.925], [7.404, 1.488, 16.69], [7.544, 0.943, 20.368], [5.848, 1.468, 22.371], [9.926, 4.949, 13.94], [7.35, 8.844, 19.09], [7.674, 6.176, 14.688], [2.506, 4.567, 13.145], [5.762, 1.73, 18.607], [4.091, 0.133, 22.204], [7.592, 0.132, 22.216], [5.847, 7.869, 22.79], [2.415, 7.222, 17.37], [4.044, 0.972, 20.382], [0.154, 7.408, 13.188], [2.634, 4.431, 17.577], [4.102, 9.055, 23.507], [4.565, 8.608, 15.267], [9.35, 1.465, 22.387], [0.469, 0.242, 18.433], [7.58, 0.376, 18.375], [2.105, 2.647, 16.602], [4.11, 5.427, 21.187], [6.373, 7.017, 16.907], [2.349, 1.469, 22.369], [7.63, 6.261, 19.313], [2.339, 6.962, 20.99], [5.968, 5.462, 15.609], [4.096, 3.548, 20.048], [5.665, 10.088, 17.139], [4.257, 6.01, 19.153], [2.319, 2.55, 20.562], [5.86, 4.441, 21.684], [2.207, 1.793, 18.65], [0.589, 0.131, 22.214], [5.84, 6.961, 20.985], [4.1, 6.614, 22.928], [3.92, 5.947, 15.05], [0.596, 9.051, 23.516], [5.092, 0.661, 14.701], [3.988, 0.312, 18.449], [7.589, 9.054, 23.516], [1.052, 2.769, 14.768], [2.359, 4.439, 21.686], [0.6, 6.61, 22.934], [7.598, 3.499, 20.155], [7.615, 5.425, 21.187], [0.574, 3.525, 20.174], [4.313, 8.772, 19.179], [0.471, 8.813, 19.445], [5.849, 9.534, 21.655], [2.813, 7.633, 15.498], [9.644, 6.881, 17.33], [0.894, 5.61, 17.318], [9.224, 7.798, 19.084], [5.853, 2.551, 20.577], [2.346, 7.864, 22.796], [9.543, 9.28, 14.521], [9.276, 1.629, 18.594], [0.546, 0.968, 20.401], [9.353, 6.958, 20.989], [9.344, 9.528, 21.67], [2.347, 8.003, 19.188], [8.301, 7.843, 15.956], [5.309, 4.326, 17.265], [1.212, 6.274, 15.338], [3.475, 1.512, 11.046], [0.29, 6.24, 14.125], [2.293, 9.786, 18.088], [8.418, 5.176, 13.773], [9.209, 9.648, 17.72], [4.044, 4.754, 18.183], [1.708, 8.986, 14.6], [5.295, 4.647, 13.588], [0.668, 1.109, 16.65], [6.49, 3.511, 13.546], [9.394, 2.288, 16.122], [2.274, 5.385, 11.804], [3.818, 1.481, 16.805], [10.698, 3.844, 16.99]]}, "notes_on_the_results": {"known_limit": "Where our DFT code holds a lanthanide's 4f shell in the core, it uses pslibrary's PAW files with an added f projector. That projector was set by agreement with VASP, so a repeat in VASP isn't wholly independent. "}, "run_times": ["melt and quench of 2 cells with the learned potential PET-MAD, 64 runs (161 atoms): 2,638 to 6,477 s each on 4 vCPUs (AMD EPYC, Intel Xeon).", "r²SCAN relaxation in our DFT code, 128 runs (161 atoms): 132 to 972 s each on 16 vCPUs (AMD EPYC, Intel Xeon).", "HSE06 single point in our DFT code, 4 runs (161 atoms): 801 to 875 s each on 16 vCPUs (AMD EPYC, Intel Xeon)."]}